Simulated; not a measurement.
{"formula": "BrF", "space_group": "P2_12_12_1", "property": "relaxed structure and formation energy", "method": {"name": "r²SCAN+rVV10", "program": "dft", "known_error": "On crystals of molecules or chains in our tests, it missed measured formation enthalpies by 0.07 eV per atom and volumes by 3% on average; but in 131 F-rich crystals, r²SCAN+rVV10, mostly without a U, made every volume smaller than the measured one, by 6% on average. Its competing phases and elements may have used any of our builds. Put on one zero, their energies agreed within 0.13 meV per atom in nine of ten, but about one magnetic run in fifty ended in another state."}, "notes": ["The hull is built from a list of measured and predicted phases of these elements, in the same method. Most of those were relaxed by a learned potential and then loosely by DFT, which in a few left the potential's cell as it was.", "A label such as Br1 counts that element's sites, in the structure's order.", "The formation energy is relative to solid Br₂ and F₂ molecules.", "The gap of a halide in r²SCAN+rVV10 is typically 25 to 35% too narrow, by our tests."], "values": {"formation_energy_eV_per_atom": -0.604, "energy_above_hull_meV_per_atom": 36, "cohesive_energy_eV_per_atom": 1.79, "band_gap_eV": 2.36, "gap_is_direct": false, "least_direct_gap_eV": 2.38, "density_g_per_cm3": 3.75, "volume_Å3_per_atom": 21.91, "magnetic_order": "none", "dimensions_of_bonding": 1, "is_polar": false, "nearest_neighbours_Å": {"Br–F": 1.84}, "neighbours": {"Br1": "1 F at 2.22 Å and 1 Br at 2.36 Å (F–Br–Br 174°)", "Br2": "2 F at 1.84 and 2.00 Å (177° apart) and 1 Br at 2.36 Å", "F1": "1 Br at 1.84 Å", "F2": "2 Br at 2.00 and 2.22 Å (128° apart)"}, "lowest_mixture_of_other_formulas": [{"formula": "BrF3", "space_group": "Cmc2_1", "share_of_atoms": 0.667, "formation_energy_eV_per_atom": -0.96, "structure_is_from": "the Materials Project"}, {"formula": "Br2", "share_of_atoms": 0.333}], "energy_above_that_mixture_meV_per_atom": 36}, "structure": {"cell": {"a": 6.696, "b": 7.721, "c": 6.78}, "sites": [["Br", "4a", 0.0889, 0.0643, 0.1855], ["Br", "4a", 0.1499, 0.7437, 0.7698], ["F", "4a", 0.0361, 0.377, 0.8617], ["F", "4a", 0.1526, 0.3925, 0.4262]], "relaxed_in": "r²SCAN+rVV10", "before_relaxation": {"source": "a calculated one from the Alexandria database", "space_group": "P2_12_12_1", "cell": {"a": 7.146, "b": 7.655, "c": 7.946}, "sites": [["Br", "4a", 0.082, 0.0531, 0.1826], ["Br", "4a", 0.1735, 0.7559, 0.7727], ["F", "4a", 0.0103, 0.3769, 0.8473], ["F", "4a", 0.1385, 0.3779, 0.4169]]}}, "notes_on_the_results": {"notes": ["DFT reaches this structure both by itself and after a learned potential has taken the relaxation's first steps. No distortion of lower symmetry was looked for, except any that an order of spins or orbitals brings, so the crystal may be unstable against one.", "The strongest bonds, judged by their lengths, form chains, and the shortest contact between those is F–F at 2.78 Å.", "Another structure of this formula, one built by analogy with a form of ClF, in space group P2_1/c, lies 54 meV per atom above the crystal.", "No moments survive from a start with parallel spins.", "The band gap is indirect, from a point near k = (0, 0.33, 0) to a point near k = (0.13, 0, 0). At their nearest, the two edges' k-points lie 0.30 Å⁻¹ apart. The least direct gap lies at a point near k = (0.12, 0, 0). Here k is in the reciprocal axes of the conventional cell."]}, "run_times": {"relaxation_and_ground_state": ["The learned potential PET-MAD, first guess at the structure, which DFT may not use (16 atoms): 15 s on 4 vCPUs (AMD EPYC).", "r²SCAN+rVV10 single point, 2 runs (16 atoms, spin-polarised): 31 s (24 k-points) and 41 s (36 k-points) on 4 vCPUs (Intel Xeon).", "r²SCAN+rVV10 relaxation, 4 runs (16 atoms): from 8 s (3×3×3 k-mesh, 10 steps) to 12 s (120 k-points, 2 steps) on 16 vCPUs (AMD EPYC), summing to 43 s.", "r²SCAN+rVV10 single point with band energies, 2 runs (16 atoms, 36 k-points): 9 s (bands at 67 k-points) and 11 s (bands at 24 k-points) on 16 vCPUs.", "r²SCAN+rVV10 single point with band energies (16 atoms, 36 k-points, bands at 8 k-points): 24 s on 4 vCPUs (Intel Xeon).", "Together these used 24 vCPU-minutes."]}}